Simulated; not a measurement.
{"formula": "CaIrAl", "space_group": "Pbcm", "property": "electric field gradients and quadrupole couplings", "method": {"name": "r²SCAN", "program": "dft", "known_error": "These runs use's own PAW data, which differ from the ground state's."}, "notes": ["The gradients are for atoms at rest. Vzz is the tensor's principal value of largest size. A coupling is the size of eQVzz/h, for the isotope's tabulated quadrupole moment Q (Stone, IAEA, INDC(NDS)-0833, 2021).", "Spin–orbit coupling is left out, which can move the gradients at and beside Ir. In our tests it moved some heavy elements' by next to nothing, and Bi's in Bi₂Se₃ by over half."], "caution": "Some of these results are doubtful; see the notes after them.", "structure": {"cell": {"a": 5.732, "b": 7.484, "c": 5.653}, "sites": [["Ca", "4d", 0.131, 0.0995, 0.25], ["Ir", "4d", 0.3712, 0.4822, 0.25], ["Al", "4c", 0.5903, 0.25, 0]], "relaxed_in": "r²SCAN", "starting_structure": "a calculated one, made by putting other elements into a structure from the Materials Project or the Crystallography Open Database and relaxing it with the learned potential PET-OMat"}, "values": {"sites": {"Ca": {"Vzz_1e21_V_per_m2": -3.33, "asymmetry": 0.75, "isotope": "43Ca", "quadrupole_coupling_size_MHz": 3.28, "highest_NQR_line_MHz": 0.661}, "Ir": {"Vzz_1e21_V_per_m2": 16.6, "asymmetry": 0.4, "Vzz_axis": "at 60° to its shortest bond (to Al)", "isotope": "191Ir", "quadrupole_coupling_size_MHz": 328, "highest_NQR_line_MHz": 168}, "Al": {"Vzz_1e21_V_per_m2": -3.03, "asymmetry": 0.75, "isotope": "27Al", "quadrupole_coupling_size_MHz": 10.7, "highest_NQR_line_MHz": 2.96}}}, "ground_state": {"method": "r²SCAN", "program": "dft", "energy_above_hull_meV_per_atom": 35, "magnetic_order": "none"}, "notes_on_the_results": {"notes": ["By Löwdin's projections in the DFT code, Ir's d orbitals hold 8.33 electrons, and dxy + dx²−y² − (dxz + dyz)/2 − dz² is −0.15, with z along the axis of Vzz. These counts move charge from anions to cations, so they compare only between sites with like neighbours, and to about 0.03 electron. A positive imbalance makes Vzz more positive, but uneven p orbitals, which aren't counted, often outweigh it.", "The gradient at Ir is less sure than the known error says.", "At Ca and Al, a coarser mesh of k-points may change the gradient by up to a quarter, or by 0.04 × 10²¹ V/m² where it is small.", "The remaining notes are on the crystal's structure and ground state.", "The crystal lies 35 meV per atom above another structure of this formula, one from our own calculations in space group P4/nmm."]}, "run_times": {"this_property": ["r²SCAN single point with electric field gradients (12 atoms, 768 k-points): 97 s on 4 vCPUs (Intel Xeon).", "r²SCAN single point with electric field gradients on a coarser k-mesh as a check (12 atoms, 360 k-points): 28 s on 4 vCPUs (Intel Xeon).", "r²SCAN single point (12 atoms, 360 k-points): 35 s on 4 vCPUs (AMD EPYC).", "Together these used 11 vCPU-minutes."]}}